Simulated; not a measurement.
{"formula": "KGaW2O8", "space_group": "P-3m1", "property": "spin–orbit splittings at the band edges", "method": {"name": "r²SCAN with spin–orbit coupling", "program": "dft", "known_error": "In our tests on 11 semiconductors with no atom heavier than tellurium, r²SCAN's split-off energies were typically 5% under the measured ones (in Carrier and Wei, arXiv:cond-mat/0403409), while its gaps are usually too narrow, and its spin splittings have had only one test against measurement (Sakano et al., arXiv:1205.3005)."}, "notes": ["The bands, and so the gap, were made self-consistent with spin–orbit coupling, with no atom moved.", "The crystal has an inversion, which with time reversal keeps every level twofold, so no band's spins are split.", "The remaining notes are on the crystal's structure and ground state.", "In a wide-gap oxide of Ti, V, Nb, Ta, Mo or W, the gap in r²SCAN is typically 0 to 15% below the measured edge of absorption, by our tests."], "values": {"r²SCAN_gap_without_the_coupling_eV": 5.18, "r²SCAN_gap_with_the_coupling_eV": 5.15, "valence_top_at": "M", "conduction_bottom_at": "M", "valence_spin_splitting_meV": 0, "valence_spin_splitting_coefficient_α_eV_Å": 0, "conduction_spin_splitting_meV": 0, "conduction_spin_splitting_coefficient_α_eV_Å": 0}, "structure": {"cell": {"a": 5.654, "c": 7.035}, "sites": [["K", "1a", 0, 0, 0], ["Ga", "1b", 0, 0, 0.5], ["W", "2d", "1/3", "2/3", 0.2562], ["O", "2d", "1/3", "2/3", 1.009], ["O", "6i", 0.1599, 0.8401, 0.3348]], "relaxed_in": "r²SCAN", "starting_structure": "a calculated one from the Open Quantum Materials Database"}, "ground_state": {"method": "r²SCAN", "program": "dft", "energy_above_hull_meV_per_atom": 34, "magnetic_order": "none"}, "notes_on_the_results": {"notes": ["Without the coupling, neither edge is a threefold level that lies clear of the other bands, so no split-off energy is given."]}, "run_times": {"this_property": ["r²SCAN+SOC single point with band energies (12 atoms, 4×4×4 k-mesh, with a search for the band edges over many further k-points): 7 s on 16 vCPUs (Intel Xeon)."]}}